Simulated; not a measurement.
{"formula": "MgBr2·6H2O", "space_group": "C2/m", "property": "refractive index and optical absorption", "method": {"name": "r²SCAN+rVV10 by independent particles, moved to HSE06's gap, without excitons, local fields, phonons or spin–orbit coupling", "program": "dft", "known_error": "In our tests on three crystals of molecules or rare-gas atoms the refractive index was 6 to 9% too high, partly because their relaxed cells are denser than the measured ones."}, "notes": ["The onsets rest on HSE06's gap, which is too narrow in such crystals, and leave out excitons, which lower a real edge and so take back much of that error, or reverse it. In our two tests, that gap lay 0.3 and 0.4 eV above the measured edge of absorption.", "The remaining notes are on the crystal's structure and ground state.", "In a crystal of molecules, the gap in r²SCAN+rVV10 was typically 35 to 45% narrower than by G₀W₀ in our tests."], "caution": "Some of these results are doubtful; see the notes after them.", "structure": {"cell": {"a": 10.143, "b": 7.033, "c": 6.25, "beta": 92.86}, "sites": [["Mg", "2a", 0, 0, 0], ["O", "4i", 0.1946, 0, 0.1089], ["O", "8j", 0.047, 0.211, 0.7881], ["H", "4i", 0.2324, 0, 0.2553], ["H", "4i", 0.2669, 0, 1.0134], ["H", "8j", 0.0182, 0.299, 0.2756], ["H", "8j", 0.1185, 0.2001, 0.6914], ["Br", "4i", 0.315, 0, 0.6094]], "relaxed_in": "r²SCAN+rVV10", "starting_structure": "a calculated one from the Materials Project"}, "values": {"refractive_index_at_long_wavelengths": 1.58, "electronic_permittivity": 2.48, "refractive_index_at_589_nm": 1.59, "refractive_index_at_589_nm_by_polarisation": {"along b": 1.57, "at 13° from c": 1.59, "at 16° from a": 1.61}, "birefringence_at_long_wavelengths": 0.039, "birefringence_at_589_nm": 0.04, "abbe_number": 46, "onset_of_direct_absorption_at_1_per_μm_eV": 5.71, "onset_above_band_gap_eV": 0.09, "onset_of_direct_absorption_at_10_per_μm_eV": 6.63, "direct_absorption_at_589_nm_per_μm": 0, "efficiency_of_an_ideal_solar_cell_0.5_μm_thick_by_direct_absorption_percent": 0.0}, "ground_state": {"method": "r²SCAN+rVV10", "program": "dft", "energy_above_hull_meV_per_atom": 0, "magnetic_order": "none"}, "notes_on_the_results": {"notes": ["Every transition is moved up by 0.79 eV, which makes the least direct gap 5.64 eV, as in HSE06. The band gap in HSE06 is 5.62 eV, and without phonons nothing is absorbed between the two.", "The transition across r²SCAN+rVV10's least direct gap, at Γ, is allowed: its Kane energy 2|p|²/m is 1.78 eV, as a mean over polarisations.", "Some polarisation reaches 1 per μm at 5.65 eV, and at 6.20 eV all of them do, a spread of 0.54 eV. The first polarisation lies along b and the last at 19° from c, 90° apart.", "Up to 13 eV, the mean ε₂, smoothed by 0.1 eV, has a peak of 4.3 at 9.0 eV.", "Spin–orbit coupling, which is left out, narrows the band gap by 0.06 eV, and may move the onsets by as much."]}, "run_times": {"this_property": ["HSE06 single point with band energies (21 atoms, 3×3×3 k-mesh, bands at 5 k-points): 10 s on 16 vCPUs (AMD EPYC).", "r²SCAN+rVV10 single point with independent-particle optics (21 atoms, 84 k-points, 90 bands, k·p interpolation between the k-points): 15 s on 16 vCPUs (AMD EPYC).", "r²SCAN+rVV10 single point with independent-particle optics (21 atoms, 84 k-points, 1 k-point for the optics, 36 empty bands): 11 s on 16 vCPUs (AMD EPYC).", "Together these used 9.6 vCPU-minutes."]}}